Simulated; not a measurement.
{"formula": "ZrTiW", "space_group": "Imma", "property": "orbital make-up of the electronic states", "method": {"name": "r²SCAN, with Löwdin's projections of the states", "program": "our DFT code", "known_error": "In our tests on 61 crystals, our DFT code and VASP agreed within 0.05 eV on a centre and 1 point on a share nine times in ten, but another choice of orbitals often changes a share by 10 to 60% of itself, and typically moves a centre by 0.1 eV, or by 0.3 for an early metal's d and 0.7 for a metal's p."}, "notes": ["Our DFT code projects the states on free atoms' orbitals, made orthogonal by Löwdin's method, and our own script averages over energy, so counts and shares are approximate.", "A shell's centre is the mean energy of the middle 80% of its filled states, over all its element's atoms, and its marks are the means around their 10% and 90% points. Its count includes its share of the bonds, so a formally empty shell has one too.", "Energies are from the Fermi level, and states are counted down to −17 eV. A shell may have gaps between its marks, so its centre is a mean and needn't be a level. Weight in a distant band can pull a mark far out, and the centre too.", "Densities of states are of both spins, and are converged to about 5%, except beside narrow peaks and in dips. Those at the Fermi level are averaged over about 0.1 eV, so beside a steep edge they take in its tail.", "The rest of the states lies in shells that aren't named, such as most elements' outer s, or in no orbital, as between the atoms. Most metals' empty p shells aren't projected on, so their neighbours' counts and shares take in part of that weight.", "These states are calculated without spin–orbit coupling, which would split W 5d."], "values": {"filled_shells": {"Zr 4d": {"electrons_per_atom": 3.1, "centre_eV": -1.15, "lower_mark_eV": -3.1, "upper_mark_eV": -0.2}, "Ti 3d": {"electrons_per_atom": 2.8, "centre_eV": -1.16, "lower_mark_eV": -3.0, "upper_mark_eV": -0.2}, "W 5d": {"electrons_per_atom": 5.2, "centre_eV": -1.69, "lower_mark_eV": -3.2, "upper_mark_eV": -0.5}}, "states_at_the_fermi_level_per_eV_per_atom": 1.26, "mean_states_per_eV_per_atom_in_ranges_from_the_fermi_level": {"−1.5 to 0 eV": 1.6, "−0.3 to 0 eV": 1.62, "0 to 0.3 eV": 1.19, "0 to 1.5 eV": 0.65}, "shares_at_the_fermi_level_percent": {"Zr 4d": 35, "Ti 3d": 33, "W 5d": 16, "the rest": 16}, "states_at_the_fermi_level_per_eV_per_atom_of_its_element": {"Zr 4d": 1.32, "Ti 3d": 1.26, "W 5d": 0.6}}, "structure": {"cell": {"a": 5.21, "b": 5.672, "c": 7.555}, "sites": [["Zr", "4e", 0, 0.25, 0.6233], ["Ti", "4a", 0, 0, 0], ["W", "4c", 0.25, 0.25, 0.25]], "relaxed_in": "r²SCAN", "starting_structure": "a calculated one from the Alexandria database"}, "ground_state": {"method": "r²SCAN", "program": "our DFT code", "energy_above_hull_meV_per_atom": 87, "magnetic_order": "none"}, "notes_on_the_results": {"notes": ["Within 1.5 eV of the Fermi level the density of states, per eV and atom and averaged over about 0.1 eV, is highest (2.38) at −0.45 eV. It stays above half of that from −1.33 to +0.18 eV. Within 1.5 eV of the Fermi level it is lowest (0.35) at +0.65 eV."]}, "run_times": {"this_property": ["Our DFT code, r²SCAN single point with density of states (6 atoms, 8×8×8 k-mesh, 15×15×15 k-mesh for the density of states): 16 s on 16 vCPUs (AMD EPYC)."]}}